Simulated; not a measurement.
{"formula": "VRh6Pd", "space_group": "P4/mmm", "property": "Bader charges", "method": {"name": "r²SCAN, with Bader's analysis of the density", "program": "our DFT code", "known_error": "In our tests on over 100 crystals, our DFT code's and VASP's mean charges of an element differed by 0.01 e in the median, and by about 0.3 e at most, in perchlorates, where our DFT code's match a calculation with all the electrons."}, "notes": ["Sites are numbered by element in the order of the structure's list, and are given only where an element's atoms differ by 0.05 e or more.", "A Bader charge is not an oxidation state: in a salt it's usually smaller, and in an alloy it also counts how the atoms share the space.", "Our own script averages the atoms' charges, and gives any maximum of the density on a bond between two like atoms of a non-metal or metalloid to those atoms.", "Electrons between the atoms, as in an electride, count as an atom's unless the density has a maximum there."], "values": {"mean_charges_e": {"V": 1.31, "Rh": -0.2, "Pd": -0.09}, "charges_of_unlike_sites_e": {"Rh1": -0.32, "Rh2": -0.05, "Rh3": -0.21}, "mean_basin_volumes_Å3": {"V": 8.9, "Rh": 14.5, "Pd": 14.1}}, "structure": {"cell": {"a": 3.802, "c": 7.597}, "sites": [["V", "1a", 0, 0, 0], ["Rh", "1c", 0.5, 0.5, 0], ["Rh", "1d", 0.5, 0.5, 0.5], ["Rh", "4i", 0, 0.5, 0.2403], ["Pd", "1b", 0, 0, 0.5]], "relaxed_in": "r²SCAN", "starting_structure": "a calculated one from the Alexandria database"}, "ground_state": {"method": "r²SCAN", "program": "our DFT code", "energy_above_hull_meV_per_atom": 27, "magnetic_order": "none"}, "run_times": {"this_property": ["Our DFT code, r²SCAN single point with Bader charges (8 atoms, 810 k-points): 27 s on 4 vCPUs (AMD EPYC)."]}}